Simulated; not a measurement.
{"formula": "CaAgAuZn2", "space_group": "Imm2", "property": "Mössbauer parameters", "of": {"nucleus": "197Au"}, "method": {"name": "r²SCAN", "program": "dft", "known_error": "Those of linear gold(I) were 11 to 38% too small, and those of square-planar gold(III) up to 1.9 mm/s off, most of all where the measured one is near zero."}, "notes": ["Spin–orbit coupling is left out, which can move the gradients at and beside Au. In our tests it moved some heavy elements' by next to nothing, and Bi's in Bi₂Se₃ by over half.", "The line was fitted to shifts from −1.47 to +2.45 mm/s, so one outside that range may be further off."], "values": {"sites": {"Au": {"isomer_shift_mm_per_s": null, "quadrupole_splitting_mm_per_s": -2.14, "Vzz_1e21_V_per_m2": -20.1, "asymmetry": 0.15, "Vzz_axis": "along c (towards a neighbouring Zn)"}}}, "structure": {"cell": {"a": 4.129, "b": 4.04, "c": 11.937}, "sites": [["Ca", "2a", 0, 0, 0], ["Ag", "2b", 0, 0.5, 0.2532], ["Au", "2a", 0, 0, 0.5964], ["Zn", "2a", 0, 0, 0.3856], ["Zn", "2b", 0, 0.5, 0.7481]], "relaxed_in": "r²SCAN", "starting_structure": "a calculated one from the Alexandria database"}, "ground_state": {"method": "r²SCAN", "program": "dft", "energy_above_hull_meV_per_atom": 66, "magnetic_order": "none"}, "notes_on_the_results": {"notes": ["The parameters are for atoms at rest. Velocities are for the γ ray of 77.3 keV. The splitting has the sign of eQVzz, for the ground level's tabulated quadrupole moment Q of +547 mb (Stone, IAEA, INDC(NDS)-0833, 2021).", "At Au the isomer shift comes out as +5.43 mm/s.", "By Löwdin's projections in the DFT code, Au's d orbitals hold 9.75 electrons, and dxy + dx²−y² − (dxz + dyz)/2 − dz² is +0.01, with z along the axis of Vzz. These counts move charge from anions to cations, so they compare only between sites with like neighbours, and to about 0.03 electron. A positive imbalance makes Vzz more positive, but uneven p orbitals, which aren't counted, often outweigh it.", "The isomer shift is against a source in Pt, from the density at the nucleus by a straight line that is fitted to the measured shifts of 12 sites. It misses those by nearly a fifth of their range, so the shift isn't given as a value."]}, "run_times": {"this_property": ["r²SCAN single point with electric field gradients (5 atoms, 4,000 k-points): 54 s on 4 vCPUs (Intel Xeon).", "r²SCAN single point with electric field gradients on a coarser k-mesh as a check (5 atoms, 1,920 k-points): 46 s on 4 vCPUs (Intel Xeon).", "r²SCAN single point (5 atoms, 864 k-points): 48 s on 4 vCPUs (AMD EPYC).", "Together these used 9.9 vCPU-minutes."]}}